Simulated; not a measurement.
{"formula": "CaRuO3", "space_group": "R-3c", "property": "magnetocrystalline anisotropy and orbital moments", "method": {"name": "r²SCAN with spin–orbit coupling, by second variation with a local stand-in for r²SCAN's exchange–correlation kernel in the spins' response", "program": "dft", "known_error": "On 20 ferromagnetic metals in our tests, given their measured structures and orders, it had the measured easy direction for 15 and the anisotropy constant within a factor of two for 10, but another order can reverse its sign."}, "notes": ["These values belong to the calculated collinear order, which may well not be the real one, and another order would have others.", "The finest k-mesh has 2,744 points, with 73 empty bands and a smearing of 0.1 eV.", "The remaining notes are on the crystal's structure and ground state.", "Without a U, r²SCAN can turn an insulating oxide or halide with moments into a metal.", "r²SCAN can give a metal moments that are too large, or that the real one lacks, and can choose the wrong order."], "caution": "The crystal's structure or ground state is in some doubt; see the notes after the results.", "structure": {"cell": {"a": 5.515, "c": 13.002}, "sites": [["Ca", "6a", 0, 0, 0.25], ["Ru", "6b", 0, 0, 0], ["O", "18e", 0.4154, 0, 0.25]], "relaxed_in": "r²SCAN", "starting_structure": "a calculated one from the Open Quantum Materials Database"}, "values": {"anisotropy_constant_MJ_per_m3": null}, "ground_state": {"method": "r²SCAN", "program": "dft", "energy_above_hull_meV_per_atom": 30, "magnetic_order": "ferromagnetic"}, "notes_on_the_results": {"notes": ["None of the figures below is given as a value, since it is an oxide or a halide that comes out as a metal, which is often false and then spoils the anisotropy.", "Spin–orbit coupling is added to the collinear state by second variation. In r²SCAN the spin moments within atomic spheres are Ru 1.13, O 0.16 μB. The net spin moment gives μ₀M = 0.41 T.", "The spins come out lying in the plane at right angles to c. Along c they cost 0.040 meV per magnetic atom more, so K = −0.112 MJ/m³, to within about 0.076 from the k-points and their smearing.", "Orbital moments within atomic spheres, in second variation, with the spins along c and then along a, and positive where parallel to the atom's spin: Ru 0.032 and 0.044; O 0.005 and 0.005 μB.", "The remaining notes are on the crystal's structure and ground state.", "The crystal lies 30 meV per atom above another structure of this formula, a measured one (COD 1533864) in space group Pnma.", "The Ru ions lie on a symmetry axis and, by a rough count from the net moment, may have their d level partly filled, and no run started from a Jahn–Teller distortion that alternates from ion to ion. So r²SCAN could have missed a gap that needs such a distortion, or an order of the orbitals or charges.", "The ground state leaves out spin–orbit coupling, which is strong on Ru, and can change or remove the moments, and with them the order and any gap."]}, "run_times": {"this_property": ["r²SCAN single point with force-theorem magnetic anisotropy (10 atoms, 7×7×7 k-mesh, spin-polarised): 49 s on 4 vCPUs (AMD EPYC).", "r²SCAN single point with force-theorem magnetic anisotropy (10 atoms, 7×7×7 k-mesh, 14×14×14 k-mesh for the non-self-consistent bands, spin-polarised): 41 s on 16 vCPUs (AMD EPYC).", "pymatgen, Ewald sums of magnetic dipoles: 1 s on 4 vCPUs (AMD EPYC).", "Together these used 14 vCPU-minutes."]}}